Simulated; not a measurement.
{"formula": "Ag4AuSn", "space_group": "Amm2", "property": "Bader charges", "method": {"name": "r²SCAN, with Bader's analysis of the density", "program": "our DFT code", "known_error": "In our tests on over 100 crystals, our DFT code's and VASP's mean charges of an element differed by 0.01 e in the median, and by about 0.3 e at most, in perchlorates, where our DFT code's match a calculation with all the electrons."}, "notes": ["Sites are numbered by element in the order of the structure's list, and are given only where an element's atoms differ by 0.05 e or more.", "A Bader charge is not an oxidation state: in a salt it's usually smaller, and in an alloy it also counts how the atoms share the space.", "Our own script averages the atoms' charges, and gives any maximum of the density on a bond between two like atoms of a non-metal or metalloid to those atoms.", "Electrons between the atoms, as in an electride, count as an atom's unless the density has a maximum there.", "The values leave out spin–orbit coupling."], "values": {"mean_charges_e": {"Ag": 0.03, "Au": -0.33, "Sn": 0.22}, "charges_of_unlike_sites_e": {"Ag1": -0.02, "Ag2": 0.03, "Ag3": 0.08, "Ag4": 0.02}, "mean_basin_volumes_Å3": {"Ag": 17.5, "Au": 20.2, "Sn": 20.6}}, "structure": {"cell": {"a": 4.753, "b": 3.078, "c": 15.166}, "sites": [["Ag", "2a", 0, 0, 0], ["Ag", "2a", 0, 0, 0.3266], ["Ag", "2b", 0.5, 0, 0.1153], ["Ag", "2b", 0.5, 0, 0.7746], ["Au", "2a", 0, 0, 0.665], ["Sn", "2b", 0.5, 0, 0.4439]], "relaxed_in": "r²SCAN", "starting_structure": "a calculated one from the Alexandria database"}, "ground_state": {"method": "r²SCAN", "program": "our DFT code", "energy_above_hull_meV_per_atom": 66, "magnetic_order": "none"}, "run_times": {"this_property": ["Our DFT code, r²SCAN single point with Bader charges (6 atoms, 972 k-points): 45 s on 4 vCPUs (AMD EPYC)."]}}